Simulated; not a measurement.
{"formula": "LiGeNbO5", "space_group": "Pnma", "property": "effective masses", "method": {"name": "r²SCAN without spin–orbit coupling or phonons, as the bare bands' conductivity masses, averaged over each edge's carriers at 300 K", "program": "The DFT code and BoltzTraP2 26.3.1", "known_error": "We have no test on bands as narrow as its holes', whose masses depend strongly on the functional, and whose real carriers often hop as small polarons, while in our tests the electrons' masses of 12 semiconductors were 8% off HSE06's."}, "notes": ["A carrier's mass is the harmonic mean over directions.", "The distance to the next band is the least at one k-point, among the states within 0.1 eV of the edge.", "Values are capped at 50 mₑ. A heavier mass is only rough, and the interpolation's noise can make it far too light.", "Coordinates of k are in the reciprocal axes of the conventional cell.", "The remaining notes are on the crystal's structure and ground state.", "In a wide-gap oxide of Ti, V, Nb, Ta, Mo or W, the gap in r²SCAN is typically 0 to 15% below the measured edge of absorption, by our tests."], "caution": "Some of these results are doubtful; see the notes after them.", "structure": {"cell": {"a": 7.77, "b": 6.713, "c": 7.519}, "sites": [["Li", "4a", 0, 0, 0], ["Ge", "4c", 0.1304, 0.25, 0.3671], ["Nb", "4c", 0.3381, 0.25, 0.7729], ["O", "4c", 0.1148, 0.25, 0.8369], ["O", "4c", 0.3152, 0.25, 0.4997], ["O", "4c", 0.444, 0.25, 0.0008], ["O", "8d", 0.1245, 0.0399, 0.232]], "relaxed_in": "r²SCAN", "starting_structure": "a measured one from the Crystallography Open Database"}, "values": {"electron_mass_mₑ": 2.8, "electron_masses_by_direction_mₑ": {"along b": 1.5, "along a": 2.5, "along c": "over 50"}, "electron_density_of_states_mass_mₑ": 6.9, "effective_density_of_conduction_states_at_300_K_per_cm3": 4.6e+20, "conduction_bottom_at": "zone-boundary point k = (0, 0.5, 0)", "distance_to_the_next_conduction_band_eV": 0.0, "hole_mass_mₑ": 3.1, "hole_masses_by_direction_mₑ": {"along b": 2.4, "along a": 3.2, "along c": 4.1}, "hole_density_of_states_mass_mₑ": 4.8, "effective_density_of_valence_states_at_300_K_per_cm3": 2.6e+20, "valence_top_at": "zone-boundary point k = (0, 0, 0.5)", "distance_to_the_next_valence_band_eV": 0.0}, "ground_state": {"method": "r²SCAN", "program": "dft", "energy_above_hull_meV_per_atom": 5, "magnetic_order": "none"}, "notes_on_the_results": {"notes": ["Electrons, whose edge lies at the zone-boundary point k = (0, 0.5, 0): 1.47 mₑ along b, 2.52 along a and 120 along c, with a harmonic mean of 2.76. Their density-of-states mass, with all bands and valleys, is 6.93 mₑ. Two bands meet at the edge.", "Two bands meet at the valence top.", "HSE06 puts the conduction bottom at zone-boundary point k = (0, 0.5, 0.5), so the electrons' masses may differ from these."]}, "run_times": {"this_property": ["r²SCAN single point with band energies, 6 runs (32 atoms, 36 k-points): from 6 s (bands at 9 k-points) to 37 s (bands at 320 k-points) on 16 vCPUs (AMD EPYC), summing to 2.5 min.", "r²SCAN single point with band energies (32 atoms, 36 k-points, bands at 2 k-points): 20 s on 4 vCPUs (AMD EPYC).", "BoltzTraP2, band interpolation and Boltzmann transport (32 atoms, 10 bands, 448 irreducible k-points): 18 s on 4 vCPUs (AMD EPYC).", "Together these used 43 vCPU-minutes."]}}